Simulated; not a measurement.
{"formula": "Na3Ca3InP4", "space_group": "P6_3mc", "property": "effective masses", "method": {"name": "r²SCAN without spin–orbit coupling or phonons, as the bare bands' conductivity masses, averaged over each edge's carriers at 300 K", "program": "The DFT code and BoltzTraP2 26.3.1", "known_error": "In our tests against HSE06 with spin–orbit coupling, r²SCAN's mean masses were 8% off for the electrons of 12 semiconductors and 13% off for the holes of nine, which were mostly too light."}, "notes": ["A carrier's mass is the harmonic mean over directions.", "The distance to the next band is the least at one k-point, among the states within 0.1 eV of the edge.", "The remaining notes are on the crystal's structure and ground state.", "The gap in r²SCAN is typically 20 to 30% too narrow, by our tests."], "values": {"electron_mass_mₑ": 0.42, "electron_masses_by_direction_mₑ": {"in the ab plane": 0.4, "along c": 0.49}, "electron_density_of_states_mass_mₑ": 0.4, "effective_density_of_conduction_states_at_300_K_per_cm3": 6.3e+18, "conduction_bottom_at": "Γ", "distance_to_the_next_conduction_band_eV": 0.66, "hole_mass_mₑ": 0.56, "hole_masses_by_direction_mₑ": {"in the ab plane": 1.2, "along c": 0.26}, "hole_density_of_states_mass_mₑ": 0.68, "effective_density_of_valence_states_at_300_K_per_cm3": 1.4e+19, "valence_top_at": "Γ", "distance_to_the_next_valence_band_eV": 0.18}, "structure": {"cell": {"a": 9.354, "c": 7.103}, "sites": [["Na", "6c", 0.1364, 0.8636, 0], ["Ca", "6c", 0.472, 0.528, 0.3372], ["In", "2b", "1/3", "2/3", 0.7171], ["P", "2b", "1/3", "2/3", 0.0799], ["P", "6c", 0.1862, 0.8138, 0.5988]], "relaxed_in": "r²SCAN", "starting_structure": "a measured one from the Crystallography Open Database"}, "ground_state": {"method": "r²SCAN", "program": "dft", "energy_above_hull_meV_per_atom": 5, "magnetic_order": "none"}, "run_times": {"this_property": ["r²SCAN single point with band energies, 6 runs (22 atoms, 36 k-points): from 15 s (bands at 20 k-points) to 61 s (bands at 320 k-points) on 16 vCPUs (AMD EPYC), summing to 3.5 min.", "BoltzTraP2, band interpolation and Boltzmann transport (22 atoms, 4 bands, 144 irreducible k-points): 6 s on 4 vCPUs (AMD EPYC).", "Together these used 56 vCPU-minutes."]}}